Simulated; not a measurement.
{"film": "Ni2Al3", "face": "Ni₂Al₃(10-11)", "precursor": "NiCl2", "co_reactants": ["Al(CH3)3"], "about": "A calculated cycle of thermal atomic layer deposition (ALD), in growth on one face of the film itself, so it says nothing of nucleation on another material. Its values are calculated, and use a measurement only where they say so. The precursor and the process may never have been tried, and volatility wasn't calculated. * marks an adsorbed species, (g) a gas and (s) a solid. Formulas show which atoms are joined, and no multiple bonds.", "caveat": "In rev-vdW-DF2's tests of this slab with Cl, CO and an adatom, a finer k-mesh than the energies' moved an energy of adsorption by up to 0.01 eV (0.9%), a wider cell (where the site was the same) by 0.01 eV (0.9%), and more held layers by 0.04 eV (2.9%), where the percentages are of those energies' mean size.", "series": ["Thermal ALD on Ni₂Al₃(10-11) with Al(CH3)3, in which the metal's precursor changes", "Thermal ALD on Ni₂Al₃(10-11) from NiCl2, in which the co-reactant changes", "Thermal ALD from NiCl2 and Al(CH3)3, in which the film or its face changes"], "conditions": "NiCl2 at 10 Pa for 2 s, then Al(CH3)3 at 100 Pa for 10 s, each followed by 5 s in vacuum. Single NiCl2 units are in equilibrium with larger molecules, which are taken to land as such units with no barrier. Single Al(CH3)3 units are in equilibrium with larger molecules, which are taken to land as such units with no barrier.", "method": {"slab": "The slab was cut from the crystal at rev-vdW-DF2's lattice (a = 4.023, c = 4.895 Å), and is 8.5 Å thick, with its lowest 56% of atoms held and Al outermost. In rev-vdW-DF2 it had the lowest surface energy of 27 endings of 9 low-index faces that aren't polar, each in its smallest cell, at chemical potentials midway between those of the film's equilibria with its two neighbouring solids.", "dft": "Plane-wave PAW DFT in our DFT code. Each adsorbed fragment and each step was calculated alone on a slab about 11 to 14 Å wide. Learned potentials proposed poses and paths, and rev-vdW-DF2 gave the structures and the adsorbates' harmonic vibrations. r²SCAN+rVV10, optB88-vdW and RPBE are single points on those. optB88-vdW is close kin to rev-vdW-DF2, so their agreement shows little. RPBE has no dispersion, and can leave a molecule unbound on those structures, which acts as a false barrier to its landing, so its kinetics means little for bulky precursors.", "network": "The steps were listed by rule: the loss of each ligand, the scissions of small fragments, chosen transfers of H and of ligands, and the ways to volatile products. A step outside that list may be faster. A metal complex or silane that any of our cycles doses is taken only in the pose in which it lands, even where a step makes it on the face. Some have a form that is lower by 0.2 to about 2 eV, so such a step can be far too slow. No step here joins C* to C2*, which can matter. The co-reactant by itself runs on all this cycle's steps, which depend on the precursor's ligands, so its own deposit, and whether growth counts as self-limited, can differ greatly between cycles on one face.", "rates": "Harmonic transition-state theory, on the adsorbates' own modes less a saddle's lowest, with those under 50 cm⁻¹ raised to that, and ideal gases with their full entropy. There's no tunnelling, and equivalent paths count once. Diffusion and a molecule's landing in its adsorbed state are assumed to have no barrier. An atom joins or leaves a solid, with no barrier, as a bare adatom. On a flat face a lone one usually lies well above the solid, so the last ligand may leave more easily at a real step or island. A metal atom can also do so with one of the face's O, as at a kink, and in a further run with one halogen. Either can give etching, which may or may not be real. Where DFT's layers of a compound film's own elements, or of Al or Zn, gather into islands, atoms also pass straight between those and the solids, which can speed etching as well as growth, though a step's values are a lone adatom's. Other atoms first have to leave theirs.", "simulation": "Our own mean-field rate equations, with 15 sites a nm² and nothing fitted to measurements, ran from the clean face for up to 100 cycles. Residues can go on building up for thousands, so even a growth that isn't marked as still changing may later fall, or stop. By-products never return, one with a metal, Si or B but no C or H leaves no faster than its vapour pressure in that functional allows (where it isn't also a reactant, and the calculated solids and 100 Pa of O2 can make it up; RPBE's is often many powers of ten above the others', and can give false etching), and the face keeps its structure. In a cycle, residues stay on top and block the face, and a solid that their chemical potentials favour is only noted. The precursor was also run by itself, on the steps that all its cycles on this face share, and once more with its metal's carbides, nitrides, oxides and phosphides free to grow and one atomic layer of the film within reach. Any carbon of its own can also become graphite, with no barrier, in a third such run, and in no other. In those three its own O, and its N except on a nitride, are crowded as its other fragments are. No other solid has a surface of its own, so the model can miss the growth of an oxide that ends a real window. The cycles ended sooner only where they repeated exactly, or were very slow to integrate. Any others are marked as still changing if their deposit varied by over 5% plus 0.005 atoms a nm² in the last 30, unless they swing. A swing's mean can depend on the time steps. The metal and each calculated compound of the film's two elements can grow, with no barrier to nucleation or to mixing, though a bare metal atom reaches a compound only through its pure solid, and one atomic layer of the earlier film can react in each cycle, or in the whole of a reactant's run by itself. Many windows rest on that depth. Bare foreign adatoms that are under 1e-20 a site name no solid, unless the face also holds islands of them, or bare carbon chains.", "crowding": "A fragment's binding weakens as in DFT's layers of it, or of one with the same two or more atoms other than H, and steeply beyond the densest, which a small cell can make too sharp for a large ligand. Any other, and NH3, is raised by the layer's spreading pressure times its van der Waals footprint, and if it's volatile by at most its binding. Any attraction in DFT's layers is left out, unless single atoms gather into islands. A gas with a calculated vapour pressure counts as volatile above 1e-4 Pa, a sharp switch that can itself start or stop the growth. Only this cycle's own layers lend their curves, so another cycle on this face may crowd the same fragment differently. A molecule that may lie on top of the layer takes almost no room, so one that evaporates slowly can pile up past a layer. A metal complex's saddle is raised as its reactants are, and any other by the mean of its two sides. There are no hydrogen bonds between unlike species, so NH3 and H2O are hindered too much. In 5678 of our rev-vdW-DF2 calculations of a fragment or a saddle in a layer of another, made after this rule was chosen, the mean rise was 0.52 eV, and 0.80 eV by this rule, whose mean error was 0.50 eV (77% of the rises' mean size). 40% of those layers were of O, CO, Cl or F, and 75% on pure metals. A full layer can jam, since a step's products need their whole size in it, which can give a false lack of growth. Growth can be very sensitive to those sizes: making one residue 7% smaller cut one cycle's a hundredfold, and giving fragments that differ only in H their own sizes, in place of one, moved some onsets by over 200 K, in several functionals alike. The model also assumes that H crowds only H, that bare metal atoms crowd only each other, that a co-reactant's own O, N, halogen, Si, B, Al or Zn species crowd only each other (but for O beside a halide or oxide precursor), and that all the rest crowd each other. In DFT's layers those groups do crowd each other. The assumption stands in for a real layer's defects and for reactions on top of it, so the groups' amounts can add up to more than a real face holds. One further run has a single group."}, "checks_against_measurements": ["This model missed our pass mark against published processes (70% of each outcome right, and temperatures within 50 K, better than guessing their median and 75% in order). So did an earlier version, whose cases guided its changes. It ran at its own doses, on flat faces, and is fitted to no case, but wasn't built blind to any. Growth counted, self-limited or not, at any temperature that the paper tried, unless one foreign solid stayed favoured. The figures are rev-vdW-DF2's. Its new cases are too few for a pass. Of 6 processes that grew the metal, it grew it in 3, but all of those are just old cases with one more dose. In 6 that grew an oxide or a nitride, it grew no metal, but nothing else either. For 7 precursors, its temperatures of decomposition were a mean 219 K from the published ones (42% of the absolute temperature; +162 K with its sign), or 120 K (23%; +40 K) if their carbon can become graphite, against 85 K for guessing their median. Many of the published ones are only upper bounds, and one is disputed. On the old cases, which are no test of the changes, it grew the metal in 19 of the 24 that did (RPBE in 4, and rev-vdW-DF2 in 2 if every adsorbate crowds every other), and wrongly in 3 of the 11 that didn't. It was off by 78 K (16%; +58 K) in 18 lowest reported temperatures of growth, against 47 K for guessing, and by 267 K (50%; +255 K) in 8 of decomposition, or 126 K (24%; +37 K) with graphite, against 86 K. Temperatures outside 50 to 650 °C count as those ends, and without graphite 9 of the 15 precursors didn't decompose below 650 °C. Most of the processes that grew the metal burn the ligands of Ru, Rh or Ir, and none confirms the model's growth from a chloride, or of a silicide or an aluminide.", "The model also missed our pass mark on published processes for Co, Cu, Ni, Pt, W and four nitrides, with no silicide or aluminide among them. They were listed beforehand, but the model was then changed after runs on closely related cycles, and a few weren't calculated. In rev-vdW-DF2 it grew the metal in 13 of 15 that did (7 if every adsorbate crowds every other, and 4 in RPBE), though two of those were only a Cu precursor's own decomposition. The count stayed at 13 until more of nitrogen's steps were added, which made it 14, but that came after these results had been seen, so the gain is no test. It grew the metal in just 2 of 12 more that had been set aside as poorer tests. It grew a conducting nitride in 2 of 10 that did, and only from 450 °C. Of 28 that gave an oxide, another nitride or nothing, it wrongly grew the conductor in 11 (4 with that crowding), and nothing in 14. With O₂ or O₃ as the only co-reactant, all 12 processes of Co, Cu, Ni and W really gave oxides, but it gave the metal in 7. It was off by a mean 122 K (23% of the absolute temperature; +89 K with its sign) in 11 lowest reported temperatures of growth, most of all on the nitrides, against 79 K for guessing their median. In 11 temperatures of decomposition, many only bounds and none on Cu or Ni, it was off by 264 K (51%; +264 K), or 135 K (26%; +84 K) with graphite, against 66 K. Those figures count as 650 °C the 2 that didn't grow below that, and the 7 that didn't decompose (1 with graphite).", "Against the tabulated enthalpies of 26 whole reactions of 12 precursors (halides, carbonyls and RuO₄), for each molecule of precursor, the mean absolute error was 1.57 eV (47% of the mean size) in rev-vdW-DF2, 1.59 (47%) in r²SCAN+rVV10, 1.94 (57%) in optB88-vdW and 1.76 (52%) in RPBE. Every one was too far uphill in every method, so the methods' spread doesn't show this error. VASP repeated three of them in all but RPBE, and was a further 0.05 to 0.36 eV uphill (2% to 13% of the error). In rev-vdW-DF2, 93 differences between them of over 0.3 eV (5.1 on average) were 15% off, and 95% had the right sign. So rev-vdW-DF2 missed our pass mark (0.5 eV and 15%). For 3 that burn two precursors' ligands, the mean absolute error was 5.53 eV (8.9% of the mean size) in rev-vdW-DF2, 4.46 (7.1%) in r²SCAN+rVV10, 5.67 (9.1%) in optB88-vdW and 4.88 (7.8%) in RPBE. So rev-vdW-DF2 missed our pass mark (the same).", "Against 15 barriers of small molecules on Ru, Rh, Ir and NiAl, derived from measurements (three are those of functionals that match molecular beams, one of them RPBE), the mean absolute error was 0.41 eV (46% of the mean size) in rev-vdW-DF2, 0.50 (55%) in r²SCAN+rVV10, 0.35 (39%) in optB88-vdW and 0.16 (18%) in RPBE. On average rev-vdW-DF2 put the 7 from the gas 0.56 eV (77%) too low, the 5 splittings on the surface 0.29 eV (31%) too low and the 3 recombinations 0.28 eV (22%) too high. In rev-vdW-DF2, 29 differences between them of over 0.2 eV (0.87 on average) were 58% off, and 86% had the right sign. So rev-vdW-DF2 missed our pass mark (0.2 eV and 25%, with differences under 50% off and 85% right in sign). RPBE met it. Trends between faces are barely tested. No measured case had a halogen, a precursor or a large ligand, or was on Mo or a silicide.", "Against 9 binding energies of H, O and small molecules on Ru, Rh and Ir, derived from measurements, the mean absolute error was 0.33 eV (29% of the mean size) in rev-vdW-DF2, 0.49 (43%) in r²SCAN+rVV10, 0.33 (29%) in optB88-vdW and 0.29 (25%) in RPBE. In rev-vdW-DF2, all of them were too strong. RPBE's error is mostly that of NH₃ and two alkanes, which it binds too weakly or not at all. In rev-vdW-DF2, 7 differences between them of over 0.2 eV (0.61 on average) were 25% off, and 100% had the right sign. So rev-vdW-DF2 missed our pass mark (0.2 eV and 25%, with differences under 50% off and 85% right in sign). Trends between faces are barely tested. No measured case had a halogen, a precursor or a large ligand, or was on Mo or a compound."], "this_network": {"fragments": 36, "steps": {"with a saddle": 51, "with no saddle on their lowest proposed path": 1, "with an estimated top": 3, "dropped, since a fragment of theirs falls apart by itself": 1}, "layers": 11}, "how_steps_are_given": "Each functional's list is the reaction energy and the barrier (electronic, in eV), and log10 of the rate constant per second at 200, 300 and 400 °C. All are for the bare face, and count from reactants that lie apart, so crowding changes them. A rate is the constant times each reactant's coverage, and a landing's is for one site at its dose's pressure. The bonds and the prefactor are rev-vdW-DF2's, and the prefactor goes with the electronic barrier at 300 °C. The lists of fastest steps rank only scissions, chosen transfers and desorption, and not additions or most other reverse steps, which may be faster.", "cycle": {"simulation": "rev-vdW-DF2's at 175 °C", "outcome": "self-limited growth, off the film's composition, with solid C favoured", "its last cycle's balance for each Ni atom, to two figures, without traces but with side reactions, which an endless supply of gas can make huge": "2 Al(CH3)3(g) + 0.59 [NiCl2]2(g) → Ni(s) + 2 Al(CH3)2Cl(g) + 0.18 NiCl2(g) + 0.85 C2H4(g) + 0.8 H2(g) + 0.17 CH3(g) + 0.12 CH4(g)", "route": "One closed route along that cycle's net flows, for one unit of Ni. Others run beside it, so its net reaction needn't be the balance.", "net": {"reaction": "2 Al(CH3)3(g) + 1/2 [NiCl2]2(g) → Ni(s) + 2 Al(CH3)2Cl(g) + C2H4(g) + H2(g)", "electronic energy, and free energy at 200, 300 and 400 °C with each gas at 1 bar, in eV": {"rev-vdW-DF2": [-2.26, -3.07, -3.21, -3.34], "r²SCAN+rVV10": [-1.81, -2.62, -2.76, -2.89], "optB88-vdW": [-2.22, -3.03, -3.17, -3.3], "RPBE": [-1.91, -2.72, -2.86, -2.99]}, "agreement": "The functionals agree on the sign at 300 °C, where they differ by up to 0.45 eV, or 15% of its mean size.", "by_other_methods": {"about": "Enthalpy at 298 K, partly from measurement. The gases and the solid's free atoms are in each method, in Gaussians, with rev-vdW-DF2's vibrations. The atoms condense by their elements' measured enthalpies of sublimation (CRC Handbook, 2000), and a compound forms from its elements in rev-vdW-DF2. It has no spin–orbit coupling, whose lowering of a heavy atom would put deposition further downhill. No rate or simulation uses it. Against the tabulated enthalpies of 12 reductions of gaseous halides and oxides by H₂, the mean absolute error was 0.46 eV (20% of the mean size) in ωB97M-V, 0.55 (23%) in ωB97M(2) and 0.35 (15%) in CCSD(T). So ωB97M-V missed our pass mark (0.5 eV and 15%). On the 26 reactions by which the slabs' methods were checked, the mean absolute error was 0.72 eV (21% of the mean size) in ωB97M-V, 0.85 (25%) in ωB97M(2) and 0.32 (9.4%) in CCSD(T). On the 3 that burn ligands, the mean absolute error was 1.68 eV (2.7% of the mean size) in ωB97M-V, 1.68 (2.7%) in ωB97M(2) and 0.32 (2.1%) in CCSD(T) (on the 1 that gave a value). No scored case had Rh or Ir. The double hybrid ωB97M(2) can break down on Ni and Co complexes: it gives 4.0 eV for Ni(CO)4 → Ni + 4 CO, over twice CCSD(T)'s 1.9. No scored case had Co.", "enthalpy_at_25_°C_eV": {"ωB97M-V": -1.98, "ωB97M(2)": -1.78}}}, "doses": [{"dose": "NiCl2", "sum": "1/2 [NiCl2]2(g) + 2 CH2* → NiCl2* + C2H4(g)", "steps": [{"step": "[NiCl2]2(g) → 2 NiCl2*", "times": "1/2", "rev-vdW-DF2": [-9.94, 0.0, 3.5, 2.4, 1.1], "r²SCAN+rVV10": [0.0], "optB88-vdW": [-10.05, 0.0, 3.4, 2.2, 0.9], "RPBE": [-8.45, 0.0, 0.0, -1.1, -2.0]}, {"step": "2 CH2* → C2H4*", "rev-vdW-DF2": [0.23, 1.93, -7.4, -3.8, -1.2], "r²SCAN+rVV10": [0.25, 2.03, -8.4, -4.6, -2.0], "optB88-vdW": [0.29, 1.98, -7.8, -4.1, -1.6], "RPBE": [0.29, 2.02, -8.2, -4.5, -1.8], "bonds_at_the_saddle": "C–C 2.36 Å", "log10_prefactor": 13.2}, {"step": "C2H4* → C2H4(g)", "rev-vdW-DF2": [1.66, 1.66, -0.6, 2.4, 4.4], "r²SCAN+rVV10": [1.77, 1.77, -1.8], "optB88-vdW": [1.71, 1.71, -1.1, 2.0, 4.1], "RPBE": [1.17, 1.17, 4.6, 6.7, 8.1], "log10_prefactor": 16.9}]}, {"dose": "Al(CH3)3", "sum": "2 Al(CH3)3(g) + NiCl2* → Ni(s) + 2 Al(CH3)2Cl(g) + H2(g) + 2 CH2*", "steps": [{"step": "Al(CH3)3(g) → Al(CH3)3*", "times": "2", "rev-vdW-DF2": [-1.17, 0.0, 5.0, 4.9, 4.9], "r²SCAN+rVV10": [-1.32, 0.0, 5.0, 4.9, 4.9], "optB88-vdW": [-1.18, 0.0, 5.0, 4.9, 4.9], "RPBE": [-0.38, 0.0, 3.7, 3.2, 2.9]}, {"step": "NiCl2* → NiCl* + Cl*", "rev-vdW-DF2": [-0.26, 0.12, 11.2, 11.5, 11.6], "r²SCAN+rVV10": [-0.16, 0.2, 10.4, 10.8, 11.0], "optB88-vdW": [-0.26, 0.1, 11.4, 11.6, 11.7], "RPBE": [-0.29, 0.12, 11.3, 11.5, 11.6], "bonds_at_the_saddle": "Ni–Cl 2.96 Å", "log10_prefactor": 12.5}, {"step": "NiCl* → Ni* + Cl*", "rev-vdW-DF2": [0.13, 0.33, 9.1, 9.7, 10.1], "r²SCAN+rVV10": [0.29, 0.45, 7.8, 8.6, 9.2], "optB88-vdW": [0.11, 0.31, 9.3, 9.8, 10.3], "RPBE": [0.12, 0.35, 8.9, 9.5, 10.0], "bonds_at_the_saddle": "Ni–Cl 3.02 Å", "log10_prefactor": 12.6}, {"step": "Al(CH3)3* + Cl* → Al(CH3)3Cl*", "times": "2", "rev-vdW-DF2": [0.32, 0.46, 6.4, 7.2, 7.9], "r²SCAN+rVV10": [0.34, 0.43, 6.7, 7.5, 8.1], "optB88-vdW": [0.26, 0.49, 6.1, 7.0, 7.6], "RPBE": [0.2, 0.67, 4.1, 5.4, 6.3], "bonds_at_the_saddle": "Al–Cl 3.10 Å", "log10_prefactor": 11.3}, {"step": "Al(CH3)3Cl* → Al(CH3)2Cl* + CH3*", "times": "2", "note": "Its lowest proposed path had no saddle. Any further barrier is the height of a pose on that path over the lowest one.", "rev-vdW-DF2": [-0.83, 0.1, 9.8, 10.0, 10.1], "r²SCAN+rVV10": [-0.82, 0.0, 10.9, 10.9, 10.9], "optB88-vdW": [-0.82, 0.21, 8.7, 9.1, 9.3], "RPBE": [-0.72, 0.52, 5.3, 6.3, 7.0], "log10_prefactor": 10.9}, {"step": "Al(CH3)2Cl* → Al(CH3)2Cl(g)", "times": "2", "rev-vdW-DF2": [1.71, 1.71, 0.4, 3.4, 5.5], "r²SCAN+rVV10": [1.84, 1.84, -1.0, 2.3, 4.5], "optB88-vdW": [1.76, 1.76, -0.1, 3.0, 5.1], "RPBE": [0.93, 0.93, 8.6, 10.2, 11.3], "log10_prefactor": 18.4}, {"step": "CH3* → CH2* + H*", "times": "2", "rev-vdW-DF2": [-0.02, 1.44, -1.7, 0.7, 2.4], "r²SCAN+rVV10": [0.0, 1.56, -2.9, -0.3, 1.5], "optB88-vdW": [-0.07, 1.49, -2.2, 0.3, 2.1], "RPBE": [0.02, 1.5, -2.4, 0.2, 1.9], "bonds_at_the_saddle": "C–H 1.63 Å", "log10_prefactor": 13.4}, {"step": "2 H* → H2*", "rev-vdW-DF2": [0.8, 1.05, 2.4, 4.2, 5.6], "r²SCAN+rVV10": [0.92, 1.19, 0.9, 3.0, 4.5], "optB88-vdW": [0.87, 1.13, 1.5, 3.5, 5.0], "RPBE": [0.73, 1.05, 2.3, 4.2, 5.6], "bonds_at_the_saddle": "H–H 0.92 Å", "log10_prefactor": 13.4}, {"step": "H2* → H2(g)", "rev-vdW-DF2": [0.05, 0.05, 11.5, 11.4, 11.3], "r²SCAN+rVV10": [0.05, 0.05, 11.5, 11.4, 11.3], "optB88-vdW": [0.06, 0.06, 11.3, 11.3, 11.2], "RPBE": [-0.01, 0.0, 12.1, 11.9, 11.8], "log10_prefactor": 11.8}, {"step": "Ni* → Ni(s)", "reaction_energy_eV": {"rev-vdW-DF2": 0.06, "r²SCAN+rVV10": -0.2, "optB88-vdW": 0.13, "RPBE": 0.2}}]}]}, "competing_reactions": {"fastest_steps_of_each_reactant_and_ligand": {"NiCl2*": [{"step": "NiCl2* → NiCl* + Cl*", "values": "as above"}, {"step": "Al(CH3)2* + NiCl2* → Al(CH3)2Cl* + NiCl*", "note": "Its top is the highest of several saddles.", "rev-vdW-DF2": [-0.18, 0.11, 10.7, 10.9, 11.0], "r²SCAN+rVV10": [-0.01, 0.22, 9.5, 9.9, 10.2], "optB88-vdW": [-0.24, 0.08, 11.0, 11.1, 11.2], "RPBE": [-0.15, 0.32, 8.5, 9.0, 9.5], "bonds_at_the_saddle": "Ni–Cl 3.22 Å, Al–Cl 2.40 Å", "log10_prefactor": 11.8}, {"step": "Al(CH3)3* + NiCl2* → Al(CH3)3Cl* + NiCl*", "note": "In DFT further bonds parted beyond its top.", "rev-vdW-DF2": [0.07, 0.67, 4.8, 6.1, 6.9], "r²SCAN+rVV10": [0.18, 0.81, 3.3, 4.8, 5.9], "optB88-vdW": [0.0, 0.63, 5.2, 6.4, 7.2], "RPBE": [-0.08, 0.91, 2.3, 3.9, 5.1], "bonds_at_the_saddle": "Ni–Cl 3.04 Å, Al–Cl 3.53 Å", "log10_prefactor": 11.9}, {"step": "NiCl2* → NiCl2(g)", "rev-vdW-DF2": [5.51, 5.51, -41.1, -31.1, -24.0], "r²SCAN+rVV10": [5.36, 5.36, -39.6, -29.8, -22.9], "optB88-vdW": [5.55, 5.55, -41.6, -31.4, -24.3], "RPBE": [4.56, 4.56, -31.0, -22.7, -16.9], "log10_prefactor": 17.4}], "Al(CH3)3*": [{"step": "Al(CH3)3* → Al(CH3)2* + CH3*", "rev-vdW-DF2": [-0.58, 0.0, 12.8, 12.7, 12.7], "r²SCAN+rVV10": [-0.64, 0.02, 12.5, 12.5, 12.5], "optB88-vdW": [-0.58, 0.0, 12.8, 12.8, 12.8], "RPBE": [-0.65, 0.0, 12.9, 12.8, 12.8], "bonds_at_the_saddle": "Al–C 2.43 Å", "log10_prefactor": 12.7}, {"step": "Al(CH3)3* → Al(CH3)3(g)", "rev-vdW-DF2": [1.17, 1.17, 5.8, 7.8, 9.2], "r²SCAN+rVV10": [1.32, 1.32, 4.2, 6.5, 8.1], "optB88-vdW": [1.18, 1.18, 5.7, 7.8, 9.2], "RPBE": [0.38, 0.38, 13.0, 13.1, 13.1], "log10_prefactor": 18.1}, {"step": "Al(CH3)3* + NiCl2* → Al(CH3)3Cl* + NiCl*", "values": "as above"}], "CH3*": [{"step": "CH3* → CH2* + H*", "values": "as above"}, {"step": "CH3* → CH3(g)", "rev-vdW-DF2": [2.63, 2.63, -11.2, -6.5, -3.3], "r²SCAN+rVV10": [2.53, 2.53, -10.2, -5.7, -2.6], "optB88-vdW": [2.64, 2.64, -11.3, -6.7, -3.4], "RPBE": [2.27, 2.27, -7.3, -3.3, -0.6], "log10_prefactor": 16.6}]}, "the_precursor_alone": {"about": "One dose and purge of the precursor on the clean face at 400 °C, in rev-vdW-DF2's simulation.", "gases_given_off_less_taken_up_per_nm2": {"NiCl2(g)": -31, "Cl2(g)": 16, "AlCl3(g)": 5.8, "[NiCl2]2(g)": -0.11}, "left_on_each_nm2": {"Ni*": 12, "NiCl2*": 3.7, "AlCl3*": 1.8, "Cl*": 0.48}, "doubt": "For its gases to leave at 400 °C, the model's crowding has to weaken their binding: Cl2's by at least 3.7 eV. On a real face they may stay, or react in another way.", "one_of_its_routes": "NiCl2(g) → Ni(s) + Cl2(g)", "steps": [{"step": "NiCl2(g) → NiCl2*", "rev-vdW-DF2": [-5.51, 0.0, 3.4, 3.8, 3.8], "r²SCAN+rVV10": [-5.36, 0.0, 3.2, 3.8, 3.8], "optB88-vdW": [-5.55, 0.0, 3.5, 3.8, 3.8], "RPBE": [-4.56, 0.0, 3.9, 3.8, 3.8]}, {"step": "NiCl2* → NiCl* + Cl*", "values": "as above"}, {"step": "NiCl* → Ni* + Cl*", "values": "as above"}, {"step": "2 Cl* → Cl2(g)", "note": "No minimum was found for Cl2*, whose pieces stand for it.", "rev-vdW-DF2": [5.87, 5.87, -46.6, -35.9, -28.3], "r²SCAN+rVV10": [6.28, 6.28, -51.1, -39.5, -31.5], "optB88-vdW": [5.97, 5.97, -47.7, -36.8, -29.1], "RPBE": [5.38, 5.38, -41.5, -31.6, -24.7], "log10_prefactor": 15.7}, {"step": "Ni* → Ni(s)", "values": "as above"}]}, "by_thermodynamics": {"about": "Each reactant's most favourable overall reaction by itself or with the film, whatever its rate, among the calculated solids and this network's gases, by rev-vdW-DF2's free energy at 300 °C.", "NiCl2": {"reaction": "5/3 Ni2Al3(s) + NiCl2(g) → 2/3 AlCl3(s) + 13/3 NiAl(s)", "electronic energy, and free energy at 200, 300 and 400 °C with each gas at 1 bar, in eV": {"rev-vdW-DF2": [-4.76, -3.83, -3.65, -3.47], "r²SCAN+rVV10": [-4.65, -3.72, -3.53, -3.35], "optB88-vdW": [-4.7, -3.77, -3.58, -3.4], "RPBE": [-3.49, -2.56, -2.38, -2.2]}, "agreement": "The functionals agree on the sign at 300 °C, where they differ by up to 1.27 eV, or 39% of its mean size."}, "Al(CH3)3": {"reaction": "Al(CH3)3(g) → 1/4 Al4C3(s) + 9/4 CH4(g)", "electronic energy, and free energy at 200, 300 and 400 °C with each gas at 1 bar, in eV": {"rev-vdW-DF2": [-1.58, -1.92, -1.98, -2.05], "r²SCAN+rVV10": [-1.71, -2.04, -2.11, -2.17], "optB88-vdW": [-1.54, -1.87, -1.94, -2.01], "RPBE": [-1.28, -1.62, -1.69, -1.75]}, "agreement": "The functionals agree on the sign at 300 °C, where they differ by up to 0.42 eV, or 22% of its mean size."}}, "decomposition_in_the_gas": {"method": "Single points in Gaussian bases in our DFT code, on PBE0-D3(BJ) structures, for the single steps that a search with the learned potential OrbMol-v2 found likeliest. Saddles have transition-state theory's rates, and bonds that break without one a ceiling, from rejoining at every collision. The rates are for 10 Pa of the vapour in 100 Pa of N2, and are forward ones alone, so less is lost where the products rejoin. Surfaces, chains and routes of several steps aren't counted, and can be far faster. Against 5 measured rates of silanes' and aluminium alkyls' eliminations at high pressure, the rates were off by a mean factor of 18.1 in ωB97M-V, 19.8 in PBE0-D3(BJ) and 86.0 in r²SCAN-D4. As free-energy barriers, in ωB97M-V, 8 differences between them of over 0.2 eV (0.68 on average) were 29% off, and 100% had the right sign. So ωB97M-V missed our pass mark (tenfold, with differences under 50% off and 85% right in sign). No transition metal's rate was checked, nor the slowing at low pressure. These rates aren't in the simulation.", "NiCl2": {"fastest_at_400_°C": "NiCl2 → NiCl + Cl", "doubts": ["These are the rates of the route through single NiCl2 alone, and neither the vapour's rate nor a ceiling on it: at 300 °C it's mostly oligomers, which may decompose far faster by themselves."], "log10 of the calculated channels' forward rate per second at 200, 300 and 400 °C": {"ωB97M-V": [-29.8, -21.9, -16.8], "PBE0-D3(BJ)": [-31.4, -23.2, -17.9], "r²SCAN-D4": [-35.1, -26.2, -20.6], "ωB97M(2)": [-28.6, -20.9, -16.0], "CCSD(T)": [-32.5, -24.1, -18.7]}, "notes_on_the_results": {"doubts": ["The splitting of Ni2Cl4 isn't counted as decomposition. In ωB97M-V, under 0.1% of the formula units in 10 Pa are single NiCl2 at 100 °C, and 96.7% at 400 °C. The total lacks their reactions with each other, and the oligomers' own channels."]}}, "Al(CH3)3": {"fastest_at_400_°C": "Al(CH3)3 → Al(CH3)2 + CH3", "log10 of a ceiling on the calculated channels' forward rate per second at 200, 300 and 400 °C": {"ωB97M-V": [-21.6, -14.8, -9.9], "PBE0-D3(BJ)": [-18.9, -12.6, -8.1], "r²SCAN-D4": [-17.6, -11.4, -7.1], "ωB97M(2)": [-21.1, -14.3], "CCSD(T)": [-20.3, -13.7, -9.0]}}}}, "simulated_growth": {"about": "Simulated every 25 °C. Growth is the metal's atoms a nm² in the last cycle, and counts from 0.15. It's unlimited, as in chemical vapour deposition, if it's over 30 or if a dose of the precursor by itself still deposits over a quarter as much after 200 to 1,900 s of it, on the shared steps, which lack any traps or routes that this cycle's add. That deposit may then still be changing, by tenfold or more. What one reactant deposits otherwise is named at about that share, and etching is a net loss of the metal. Such rates assume an endless supply of gas. Self-limited growth needn't be saturated, since the cycle may clear the residues that stop a reactant by itself. A window is where growth is self-limited, the metal's share of the deposit is within 9 at.% of the film's, the precursor doesn't go on depositing with its residues, and no foreign solid is named. One is named only if it's favoured at the end of every dose (in unlimited growth, of the precursor's), among the elements and the incomplete set of compounds, nearly all binary, that were calculated. The face also has to hold over one atom a nm² of each of its foreign elements, even if only in whole ligands, so a solid may be favoured within a window too. Of several, the one that gains most for each of its atoms is named, though another may be more stable. All four functionals put every checked deposition from a halide, a carbonyl or RuO4 too far uphill, by about half of its enthalpy's mean size, so a lack of growth, or etching, may be false even where they agree.", "doubt": "For this halide the functionals may err downhill. rev-vdW-DF2's enthalpy of NiCl2(g) → Ni(s) + Cl2(g) at 25 °C is 0.29 eV, 63% under CCSD(T)'s 0.78 (which uses the metal's measured sublimation), and optB88-vdW's is near it. So their growth, above all by the precursor alone, may be false or begin too cold. Any metal from the precursor by itself grows at this compound face's rates, though it would soon cover the face, so such growth may be false. In rev-vdW-DF2 NiCl2's dose is over 10,000 times its vapour pressure at 50 to 275 °C, so it would probably just condense there. The model doesn't let it, so any growth there may be false. Growth counts as self-limited at 300 °C in rev-vdW-DF2, though it's unlimited at a lower temperature. Only thresholds tell the two apart, so it may still rise in step with the dose. In rev-vdW-DF2 at 300 to 400 °C a dose converts or removes nearly all of the main solid in the one layer within reach, so with a deeper reach it might go on. Near or below the simulated amounts of C*, DFT's layers rebuild the face or react, so their saturation is unsure, and a real face may go on reacting.", "rev-vdW-DF2": {"outcomes": {"50 °C": "no growth of Ni2Al3, with solid AlCl3 favoured", "75 to 100 °C": "no growth of Ni2Al3", "125 to 200 °C": "self-limited growth, off the film's composition, with solid C favoured", "225 to 250 °C": "unlimited growth, off the film's composition, with solid C favoured", "275 °C": "unlimited growth, with solid C favoured", "300 °C": "self-limited growth, with solid C favoured; a dose converts or removes nearly all of the main solid within reach, so the amounts may depend on that assumed depth", "325 to 400 °C": "unlimited growth, with solid C favoured; a dose converts or removes nearly all of the main solid within reach, so the amounts may depend on that assumed depth", "425 to 450 °C": "unlimited growth, with solid C favoured; a dose converts or removes nearly all of the main solid within reach, so the amounts may depend on that assumed depth; the co-reactant by itself, from the clean face, goes on depositing its own metal", "475 to 650 °C": "unlimited growth, off the film's composition, with solid C favoured; a dose converts or removes nearly all of the main solid within reach, so the amounts may depend on that assumed depth; the co-reactant by itself, from the clean face, goes on depositing its own metal"}, "°C": [100, 150, 200, 250, 300, 350, 400], "Ni in a cycle": [0, 4.7, 1.9, 0.72, 6.1, 14, 31], "Al in a cycle": [0, 0, 0.14, 0.72, 6.4, 17, 47], "Ni from the precursor alone": [0, 0.0065, 0.22, 0.39, 0.94, 7.4, 15], "atoms from Al(CH3)3 alone, in one dose after a long exposure of the clean face": [0, 0, 0, 0, 0.028, 0.37], "still_changing_in_the_last_cycle": "200 °C", "at_100_°C_where_the_cycles_give_no_growth": {"left_on_each_nm2": {"NiCl2*": 5.4, "AlCl3*": 1.8, "Ni*": 0.98}, "most_limiting_step": "Al(CH3)3Cl* → Al(CH3)2Cl* + CH3*, in the dose and purge of Al(CH3)3. Its barrier on the bare face is 0.10 eV. Made ten times faster both ways, it raises the growth a few cycles later from 0.00093 to 0.0062, the most of 1 tried that pile up no residue. Over the last 20 of 200 more cycles the mean growth is 0.0063 with that haste, and 0.00094 without."}}, "r²SCAN+rVV10": {"outcomes": {"50 °C": "no growth of Ni2Al3, with solid AlCl3 favoured", "75 °C": "no growth of Ni2Al3", "100 to 125 °C": "no growth of Ni2Al3, with solid C favoured", "150 to 200 °C": "self-limited growth, off the film's composition, with solid C favoured", "225 °C": "self-limited growth, with solid C favoured", "250 to 325 °C": "self-limited growth, with solid C favoured; a dose converts or removes nearly all of the main solid within reach, so the amounts may depend on that assumed depth", "350 °C": "growth, with solid C favoured; a dose converts or removes nearly all of the main solid within reach, so the amounts may depend on that assumed depth; the co-reactant by itself, from the clean face, goes on depositing its own metal", "375 °C": "growth, off the film's composition, with solid C favoured; a dose converts or removes nearly all of the main solid within reach, so the amounts may depend on that assumed depth; the co-reactant by itself, from the clean face, goes on depositing its own metal", "400 °C": "the cycles deposit an excess of the co-reactant's metal, off the film's composition, with solid C favoured; a dose converts or removes nearly all of the main solid within reach, so the amounts may depend on that assumed depth; the co-reactant by itself, from the clean face, goes on depositing its own metal", "425 to 650 °C": "unlimited growth, off the film's composition, with solid C favoured; a dose converts or removes nearly all of the main solid within reach, so the amounts may depend on that assumed depth; the co-reactant by itself, from the clean face, goes on depositing its own metal"}, "°C": [100, 150, 200, 250, 300, 350, 400], "Ni in a cycle": [0, 4.2, 2.5, 2.8, 7.5, 18, 25], "Al in a cycle": [0, 0.29, 2.6, 3.8, 11, 34, 100], "Ni from the precursor alone": [0, 0, -0.029, -0.013, 0.01, 0, 0], "atoms from Al(CH3)3 alone, in one dose after a long exposure of the clean face": [0, 0, 0, 0.041, 0.77, 8.7, 68], "at_125_°C_where_the_cycles_give_no_growth": {"left_on_each_nm2": {"Ni*": 5.4, "NiCl2*": 5.0, "Al(CH3)3Cl*": 0.87}, "most_limiting_step": "Al(CH3)3Cl* → Al(CH3)2Cl* + CH3*, in the dose and purge of Al(CH3)3. Its barrier on the bare face is 0.00 eV. Made ten times faster both ways, it raises the growth a few cycles later from 0.087 to 0.39, the most of 8 tried that pile up no residue. Over the last 20 of 200 more cycles the mean growth is 0.39 with that haste, and 0.088 without."}}, "optB88-vdW": {"outcomes": {"50 °C": "no growth of Ni2Al3, with solid AlCl3 favoured", "75 to 100 °C": "no growth of Ni2Al3", "125 °C": "no growth of Ni2Al3, with solid C favoured", "150 to 275 °C": "self-limited growth, off the film's composition, with solid C favoured", "300 °C": "self-limited growth, off the film's composition, with solid C favoured; a dose converts or removes nearly all of the main solid within reach, so the amounts may depend on that assumed depth", "325 to 400 °C": "self-limited growth, with solid C favoured; a dose converts or removes nearly all of the main solid within reach, so the amounts may depend on that assumed depth", "425 °C": "growth, with solid C favoured; a dose converts or removes nearly all of the main solid within reach, so the amounts may depend on that assumed depth; the co-reactant by itself, from the clean face, goes on depositing its own metal", "450 °C": "growth, off the film's composition, with solid C favoured; a dose converts or removes nearly all of the main solid within reach, so the amounts may depend on that assumed depth; the co-reactant by itself, from the clean face, goes on depositing its own metal", "475 to 650 °C": "unlimited growth, off the film's composition, with solid C favoured; a dose converts or removes nearly all of the main solid within reach, so the amounts may depend on that assumed depth; the co-reactant by itself, from the clean face, goes on depositing its own metal"}, "°C": [100, 150, 200, 250, 300, 350, 400], "Ni in a cycle": [0, 4.8, 3.1, 1.1, 6.6, 12, 23], "Al in a cycle": [0, 0.016, 0.15, 0.83, 6.7, 16, 35], "Ni from the precursor alone": [0, -0.028, 0.057, 0.1, 0.33, 2.3], "atoms from Al(CH3)3 alone, in one dose after a long exposure of the clean face": [0, 0, 0, 0, 0.0093, 0.29, 2.8], "still_changing_in_the_last_cycle": "200 to 225 °C", "at_125_°C_where_the_cycles_give_no_growth": {"left_on_each_nm2": {"Ni*": 8.1, "NiCl2*": 5.1, "Al(CH3)Cl2*": 1.6, "Al(CH3)3Cl*": 1.5}, "most_limiting_step": "NiCl2* → NiCl* + Cl*, in the dose and purge of Al(CH3)3. Its barrier on the bare face is 0.10 eV. Made ten times faster both ways, it raises the growth a few cycles later from 0.025 to 0.091, the most of 13 tried that pile up no residue. Over the last 20 of 200 more cycles the mean growth is 0.14 with that haste, and 0.0039 without."}}, "RPBE": {"outcomes": {"50 °C": "no growth of Ni2Al3, with solid AlCl3 favoured", "75 to 100 °C": "no growth of Ni2Al3", "125 °C": "self-limited growth, off the film's composition", "150 to 225 °C": "self-limited growth, off the film's composition, with solid C favoured", "250 to 275 °C": "self-limited growth, off the film's composition, with solid C favoured; a dose converts or removes nearly all of the main solid within reach, so the amounts may depend on that assumed depth", "300 to 350 °C": "self-limited growth, with solid C favoured; a dose converts or removes nearly all of the main solid within reach, so the amounts may depend on that assumed depth", "375 °C": "growth, with solid C favoured; a dose converts or removes nearly all of the main solid within reach, so the amounts may depend on that assumed depth; the co-reactant by itself, from the clean face, goes on depositing its own metal", "400 °C": "growth, off the film's composition, with solid C favoured; a dose converts or removes nearly all of the main solid within reach, so the amounts may depend on that assumed depth; the co-reactant by itself, from the clean face, goes on depositing its own metal", "425 to 650 °C": "the cycles deposit an excess of the co-reactant's metal, off the film's composition, with solid C favoured; a dose converts or removes nearly all of the main solid within reach, so the amounts may depend on that assumed depth; the co-reactant by itself, from the clean face, goes on depositing its own metal"}, "°C": [100, 150, 200, 250, 300, 350, 400], "Ni in a cycle": [0.014, 3.7, 2.1, 4.1, 12, 17, 22], "Al in a cycle": [0, 0, 0.1, 3.2, 13, 26, 54], "Ni from the precursor alone": [-0.011, 0, 0, 0, 0, 0, 0], "atoms from Al(CH3)3 alone, in one dose after a long exposure of the clean face": [0, 0, 0, 0.0091, 0.32, 3.3, 19], "still_changing_in_the_last_cycle": "100, 175 and 225 °C", "at_100_°C_where_the_cycles_give_no_growth": {"left_on_each_nm2": {"Ni*": 8.6, "NiCl2*": 4.7, "AlCl3*": 2.9, "Al(CH3)3Cl*": 0.34}, "most_limiting_step": "NiCl2* → NiCl2(g), in the dose and purge of Al(CH3)3. Its barrier on the bare face is 4.56 eV. Made ten times faster both ways, it raises the growth a few cycles later from 0.016 to 0.095, the most of 8 tried that pile up no residue. Over the last 20 of 200 more cycles the mean growth is 0.056 with that haste, and 0.036 without."}}, "rev-vdW-DF2, if every adsorbate crowds every other": {"50 °C": "no growth of Ni2Al3, with solid AlCl3 favoured", "75 to 175 °C": "no growth of Ni2Al3", "200 to 300 °C": "unlimited growth, off the film's composition, with solid NiCl2 favoured", "325 to 475 °C": "unlimited growth, off the film's composition", "500 to 525 °C": "unlimited growth, off the film's composition; the co-reactant by itself, from the clean face, goes on depositing its own metal", "550 °C": "unlimited growth, off the film's composition; a dose converts or removes nearly all of the main solid within reach, so the amounts may depend on that assumed depth; the co-reactant by itself, from the clean face, goes on depositing its own metal", "575 °C": "unlimited growth; a dose converts or removes nearly all of the main solid within reach, so the amounts may depend on that assumed depth; the co-reactant by itself, from the clean face, goes on depositing its own metal", "600 °C": "unlimited growth, with solid C favoured; a dose converts or removes nearly all of the main solid within reach, so the amounts may depend on that assumed depth; the co-reactant by itself, from the clean face, goes on depositing its own metal", "625 to 650 °C": "unlimited growth, off the film's composition, with solid C favoured; a dose converts or removes nearly all of the main solid within reach, so the amounts may depend on that assumed depth; the co-reactant by itself, from the clean face, goes on depositing its own metal"}, "rev-vdW-DF2, if a metal atom can join or leave the film with one halogen, as at a kink": {"50 °C": "no growth of Ni2Al3, with solid AlCl3 favoured", "75 °C": "no growth of Ni2Al3", "100 °C": "no growth of Ni2Al3, with solid C favoured", "125 to 200 °C": "self-limited growth, off the film's composition, with solid C favoured", "225 to 250 °C": "unlimited growth, off the film's composition, with solid C favoured", "275 to 300 °C": "unlimited growth, with solid C favoured", "325 to 400 °C": "unlimited growth, with solid C favoured; a dose converts or removes nearly all of the main solid within reach, so the amounts may depend on that assumed depth", "425 to 450 °C": "unlimited growth, with solid C favoured; a dose converts or removes nearly all of the main solid within reach, so the amounts may depend on that assumed depth; the co-reactant by itself, from the clean face, goes on depositing its own metal", "475 to 650 °C": "unlimited growth, off the film's composition, with solid C favoured; a dose converts or removes nearly all of the main solid within reach, so the amounts may depend on that assumed depth; the co-reactant by itself, from the clean face, goes on depositing its own metal"}}, "one_simulated_cycle": {"about": "Cycle 100 of rev-vdW-DF2's simulation at 175 °C, on each nm². Only the largest amounts are given.", "doses": [{"dose": "NiCl2", "gases_given_off_less_taken_up": {"C2H4(g)": 3.4, "[NiCl2]2(g)": -2.3, "NiCl2(g)": 0.71, "CH3(g)": 0.088, "H2(g)": 0.027}, "left_after_its_purge": {"Ni*": 12, "NiCl2*": 3.9, "CH*": 1.5, "Al(CH3)Cl2*": 0.42, "Cl*": 0.16}, "change_in_solids": {"Ni(s)": 0.081}}, {"dose": "Al(CH3)3", "gases_given_off_less_taken_up": {"Al(CH3)3(g)": -8.0, "Al(CH3)2Cl(g)": 7.9, "H2(g)": 3.1, "CH3(g)": 0.59, "CH4(g)": 0.49}, "left_after_its_purge": {"Ni*": 12, "CH2*": 6.8, "CH*": 1.5, "Al(CH3)Cl2*": 0.43, "CH3*": 0.087, "H*": 0.068}, "change_in_solids": {"Ni(s)": 3.9}}]}, "simulated_window_up_to_400_°C": {"rev-vdW-DF2": "none", "r²SCAN+rVV10": "none", "optB88-vdW": "none", "RPBE": "none", "agreement": "No functional has one.", "rev-vdW-DF2, if every adsorbate crowds every other": "none", "rev-vdW-DF2, if a metal atom can join or leave the film with one halogen, as at a kink": "none", "self-limited growth, without the window's other conditions": {"rev-vdW-DF2": "125 to 200 and 300 °C", "r²SCAN+rVV10": "150 to 325 °C", "optB88-vdW": "150 to 400 °C", "RPBE": "125 to 350 °C"}}}